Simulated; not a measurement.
{"formula": "Ba4SeS3", "space_group": "Cmmm", "property": "Seebeck coefficient against doping and temperature", "of": {"carriers": "holes"}, "method": {"name": "Boltzmann equation at a constant relaxation time, on HSE06's bands with spin–orbit coupling, as our own script fitted them to its levels and r²SCAN's", "program": "The DFT code and BoltzTraP2 26.3.1", "known_error": "In our only tests with gaps over 1 eV in r²SCAN, on three oxides and TiCoSb, whose gaps reach 2.2 eV, it fell short of all 14 measured coefficients, typically by a third."}, "notes": ["BoltzTraP2 interpolated the bands from 286 k-points that symmetry leaves distinct, and misses further points near the edges by about 2 meV.", "Each mass is that of one parabolic band with as many holes and the same conductivity or Seebeck coefficient.", "The values without an axis are for grains of all orientations side by side.", "While one sign of carrier conducts, the coefficient depends on how the relaxation time changes with energy, and not on its length. The second set of values has scattering in proportion to the density of states, which in doped crystals missed measurements by more, nearly always falling short, and sometimes had the wrong sign.", "Doping only moves the Fermi level in the static crystal's bands, which is crude at 10²¹ per cm³. Phonon drag and polarons are left out, and whether the crystal can be so doped or so heated isn't calculated.", "The remaining notes are on the crystal's structure and ground state.", "The gap in r²SCAN+rVV10 is typically 20 to 30% too narrow, by our tests."], "values": {"net_doping_per_cm3": [1e+18, 1e+19, 1e+20, 1e+21], "seebeck_coefficient_microvolt_per_K": {"300 K": [541, 348, 182, 86], "600 K": [687, 490, 300, 147], "900 K": [762, 564, 369, 190]}, "seebeck_coefficient_with_scattering_by_density_of_states_microvolt_per_K": {"300 K": [430, 240, 92, 18], "600 K": [564, 368, 184, 54], "900 K": [646, 448, 255, 94]}, "seebeck_coefficient_by_axis_microvolt_per_K": {"a": {"300 K": [535, 342, 175, 79], "600 K": [676, 479, 290, 139], "900 K": [754, 556, 361, 185]}, "b": {"300 K": [587, 391, 207, 101], "600 K": [717, 519, 326, 158], "900 K": [778, 580, 383, 196]}, "c": {"300 K": [526, 333, 172, 80], "600 K": [676, 479, 291, 143], "900 K": [757, 559, 364, 189]}}, "conductivity_over_relaxation_time_1e18_per_ohm_m_s": {"300 K": [0.033, 0.33, 3.1, 25], "600 K": [0.027, 0.27, 2.7, 23], "900 K": [0.022, 0.22, 2.2, 20]}, "conductivity_over_relaxation_time_by_axis_1e18_per_ohm_m_s": {"a": {"300 K": [0.038, 0.37, 3.4, 25], "600 K": [0.029, 0.29, 2.8, 23], "900 K": [0.023, 0.23, 2.2, 19]}, "b": {"300 K": [0.02, 0.2, 2.2, 24], "600 K": [0.022, 0.22, 2.2, 22], "900 K": [0.02, 0.2, 2.0, 19]}, "c": {"300 K": [0.042, 0.42, 3.7, 27], "600 K": [0.031, 0.31, 3.0, 24], "900 K": [0.025, 0.24, 2.4, 21]}}, "fermi_level_below_the_valence_band_top_eV": {"300 K": [-0.09, -0.03, 0.05, 0.18], "600 K": [-0.26, -0.14, -0.01, 0.15], "900 K": [-0.46, -0.28, -0.1, 0.1]}, "conductivity_mass_in_electron_masses": {"300 K": [0.85, 0.85, 0.91, 1.1], "600 K": [1.0, 1.0, 1.1, 1.2], "900 K": [1.3, 1.3, 1.3, 1.4]}, "seebeck_mass_in_electron_masses": {"300 K": [1.4, 1.5, 1.8, 3.0], "600 K": [2.2, 2.3, 2.4, 3.0], "900 K": [2.7, 2.7, 2.7, 2.9]}, "highest_power_factor_over_relaxation_time_1e10_W_per_m_K2_s": {"300 K": 19, "600 K": 49, "900 K": 71}, "doping_at_that_power_factor_per_cm3": {"300 K": 1e+21, "600 K": 1e+21, "900 K": 1e+21}, "seebeck_coefficient_at_that_power_factor_microvolt_per_K": {"300 K": 86, "600 K": 147, "900 K": 190}, "with_a_coefficient_of_at_least_100_microvolt_per_K": {"highest_power_factor_over_relaxation_time_1e10_W_per_m_K2_s": {"300 K": 16}, "doping_at_that_power_factor_per_cm3": {"300 K": 6e+20}, "seebeck_coefficient_at_that_power_factor_microvolt_per_K": {"300 K": 100}}, "gap_of_these_bands_eV": 2.9}, "structure": {"cell": {"a": 9.118, "b": 12.894, "c": 4.558}, "sites": [["Ba", "4g", 0.2446, 0, 0], ["Ba", "4j", 0, 0.2473, 0.5], ["Se", "2c", 0.5, 0, 0.5], ["S", "2d", 0, 0, 0.5], ["S", "4e", 0.25, 0.25, 0]], "relaxed_in": "r²SCAN+rVV10", "starting_structure": "a calculated one from the Alexandria database"}, "ground_state": {"method": "r²SCAN+rVV10", "program": "dft", "energy_above_hull_meV_per_atom": 5, "magnetic_order": "none"}, "notes_on_the_results": {"notes": ["The bands are r²SCAN's, corrected by a fit to HSE06's own levels at 56 k-points. Near the edges the fit misses a point that is left out of it by about 2 meV, on average.", "The bands have a gap of 2.90 eV, against a gap of 2.39 eV in r²SCAN with spin–orbit coupling.", "Within 0.3 eV of their top, the valence bands have maxima at Γ (one valley), at Γ (one valley, 0.04 eV lower), at the zone-boundary point k = (0, 1, 0.5) (one valley, 0.13 eV lower), at the zone-boundary point k = (0, 1, 0.5) (one valley, 0.20 eV lower) and further off at other points. Here k is in the reciprocal axes of the conventional cell. Valleys with a barrier of under 15 meV between them count as one.", "The highest power factor is sought among the dopings of 10¹⁷ to 10²¹ per cm³ that give the coefficient the carriers' own sign, and leave the Fermi level within 0.5 eV of the gap. At 300, 600 and 900 K it is still rising at one of those limits. At 300 K its coefficient is under 100 μV/K in size, so the carriers' own conduction of heat would leave a poor thermoelectric."]}, "run_times": {"this_property": ["r²SCAN single point, 2 runs (8 atoms): 7 s (32 k-points) and 11 s (128 k-points) on 4 vCPUs (AMD EPYC).", "r²SCAN single point with band energies, 2 runs (8 atoms, 32 k-points): 9 s (bands at 15 k-points) and 15 s (bands at 63 k-points) on 4 vCPUs (AMD EPYC).", "r²SCAN+SOC single point with band energies, 3 runs (8 atoms, 32 k-points): from 11 s (bands at 33 k-points) to 32 s (bands at 171 k-points) on 16 vCPUs (AMD EPYC), summing to 67 s.", "r²SCAN+SOC single point with band energies (8 atoms, 32 k-points, bands at 8 k-points): 10 s on 4 vCPUs (AMD EPYC).", "Gaussian-process model of a hybrid's correction to the bands, 3 runs: 2 s each on 4 vCPUs (AMD EPYC), summing to 6 s.", "HSE06+SOC single point with band energies, 2 runs (8 atoms, 16 k-points, light settings): 79 s (bands at 20 k-points) and 1.7 min (bands at 28 k-points) on 16 vCPUs (AMD EPYC).", "BoltzTraP2, band interpolation and Boltzmann transport (8 atoms, 12 bands, 286 irreducible k-points): 5 s on 4 vCPUs (AMD EPYC).", "BoltzTraP2, band interpolation and search for valleys (8 atoms, 12 bands, 286 irreducible k-points): 2 s on 4 vCPUs (AMD EPYC).", "Together these used 71 vCPU-minutes."]}}